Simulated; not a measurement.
{"formula": "Na3Fe(NH3)(CN)5·7H2O", "space_group": "P-1", "property": "spin–orbit splittings at the band edges", "method": {"name": "r²SCAN with spin–orbit coupling", "program": "dft", "known_error": "In our tests on 11 semiconductors with no atom heavier than tellurium, r²SCAN's split-off energies were typically 5% under the measured ones (in Carrier and Wei, arXiv:cond-mat/0403409), while its gaps are usually too narrow, and its spin splittings have had only one test against measurement (Sakano et al., arXiv:1205.3005)."}, "notes": ["The bands, and so the gap, were made self-consistent with spin–orbit coupling, with no atom moved.", "The crystal has an inversion, which with time reversal keeps every level twofold, so no band's spins are split.", "Coordinates of k are in the reciprocal axes of the conventional cell.", "The remaining notes are on the crystal's structure and ground state.", "The gap in r²SCAN+rVV10 is typically 20 to 30% too narrow, by our tests."], "caution": "The crystal's structure or ground state is in some doubt; see the notes after the results.", "structure": {"cell": {"a": 8.135, "b": 9.379, "c": 11.165, "alpha": 92.97, "beta": 102.44, "gamma": 114.12}, "sites": [["Na", "2i", 0.0052, 0.0781, 0.2612], ["Na", "2i", 0.0366, 0.3348, 0.9525], ["Na", "2i", 0.3659, 0.1273, 0.6504], ["Fe", "2i", 0.3476, 0.6215, 0.6555], ["C", "2i", 0.1355, 0.4938, 0.7056], ["C", "2i", 0.2304, 0.7537, 0.6028], ["C", "2i", 0.4428, 0.2481, 0.397], ["C", "2i", 0.4465, 0.7381, 0.8095], ["C", "2i", 0.4659, 0.4933, 0.7078], ["O", "2i", 0.0844, 0.1462, 0.6433], ["O", "2i", 0.0808, 0.3161, 0.1735], ["O", "2i", 0.1323, 0.9468, 0.1342], ["O", "2i", 0.2219, 0.6242, 0.0406], ["O", "2i", 0.3111, 0.3431, 0.9359], ["O", "2i", 0.3206, 0.0238, 0.84], ["O", "2i", 0.3357, 0.8698, 0.3312], ["N", "2i", 0.0036, 0.4174, 0.7395], ["N", "2i", 0.1567, 0.8362, 0.5761], ["N", "2i", 0.238, 0.4844, 0.4823], ["N", "2i", 0.3119, 0.1676, 0.4296], ["N", "2i", 0.4556, 0.5835, 0.2561], ["N", "2i", 0.4923, 0.1889, 0.0892], ["H", "2i", 0.0038, 0.1409, 0.5626], ["H", "2i", 0.0245, 0.383, 0.198], ["H", "2i", 0.2158, 1.0191, 0.092], ["H", "2i", 0.0931, 0.2376, 0.6932], ["H", "2i", 0.0971, 0.4407, 0.4536], ["H", "2i", 0.2134, 0.3863, 0.2025], ["H", "2i", 0.2294, 0.7668, 0.3214], ["H", "2i", 0.2188, 0.9299, 0.202], ["H", "2i", 0.2675, 0.3888, 0.4802], ["H", "2i", 0.2896, 0.5461, 0.4163], ["H", "2i", 0.3217, 0.9389, 0.3921], ["H", "2i", 0.306, 0.6818, 0.9919], ["H", "2i", 0.3037, 0.6231, 0.1182], ["H", "2i", 0.3697, 0.9452, 0.8474], ["H", "2i", 0.3744, 0.0871, 0.9225], ["H", "2i", 0.3825, 0.3045, -0.0042], ["H", "2i", 0.3909, 0.391, 0.8825]], "relaxed_in": "r²SCAN+rVV10", "starting_structure": "a measured one from the Crystallography Open Database"}, "values": {"r²SCAN_gap_without_the_coupling_eV": 3.89, "r²SCAN_gap_with_the_coupling_eV": 3.88, "valence_top_at": "zone-boundary point k = (0, 0, 0.5)", "conduction_bottom_at": "zone-boundary point k = (0, 0, 0.5)", "valence_spin_splitting_meV": 0, "valence_spin_splitting_coefficient_α_eV_Å": 0, "conduction_spin_splitting_meV": 0, "conduction_spin_splitting_coefficient_α_eV_Å": 0}, "ground_state": {"method": "r²SCAN+rVV10", "program": "dft", "energy_above_hull_meV_per_atom": 111, "magnetic_order": "none"}, "notes_on_the_results": {"notes": ["Without the coupling, neither edge is a threefold level that lies clear of the other bands, so no split-off energy is given.", "The remaining notes are on the crystal's structure and ground state.", "Its volume ends 6% smaller than in the measured structure from which it began."]}, "run_times": {"this_property": ["r²SCAN single point, 2 runs (78 atoms): 13 s (18 k-points) and 39 s (60 k-points) on 16 vCPUs (AMD EPYC).", "r²SCAN single point with band energies, 2 runs (78 atoms, 18 k-points): 17 s (bands at 7 k-points) and 38 s (bands at 65 k-points) on 16 vCPUs (AMD EPYC).", "r²SCAN+SOC single point with band energies (78 atoms, 18 k-points, with a search for the band edges over many further k-points): 42 s on 16 vCPUs (AMD EPYC).", "Together these used 40 vCPU-minutes."]}}